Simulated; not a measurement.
{"formula": "SrAu4", "space_group": "I4/mmm", "property": "relaxed structure and formation energy", "method": {"name": "r²SCAN", "program": "our DFT code", "known_error": "On alloys and other crystals with few anions or none in our tests, it missed measured formation enthalpies by 0.05 eV per atom and volumes by 1.5% on average. Its competing phases and elements may have used any of our builds. Put on one zero, their energies agreed within 0.13 meV per atom in nine of ten, but about one magnetic run in fifty ended in another state."}, "notes": ["A learned potential took the relaxation's first steps, and DFT finished it. No distortion of lower symmetry was looked for, except any that an order of spins or orbitals brings, so the crystal may be unstable against one.", "The values with spin–orbit coupling rest on a further run, with no atom moved. All the others leave it out. In our tests on six compounds, our DFT code and VASP differed by 0.01 eV per atom on average in the coupling's effect on the formation energy.", "The hull is built from a list of measured and predicted phases of these elements, in the same method. Most of those were relaxed by a learned potential and then loosely by DFT, which in a few left the potential's cell as it was.", "In our tests the cohesive energies of 22 transition metals missed by 0.4 eV per atom on average, and a compound carries its elements' errors in proportion.", "The states at the Fermi level are averaged over about 0.1 eV.", "The formation energy is relative to fcc Sr (ferromagnetic in r²SCAN, unlike the real metal; the moments lower that metal by about 8 meV per Sr atom) and fcc Au."], "caution": "Some of these results are doubtful; see the notes after them.", "values": {"formation_energy_eV_per_atom": -0.484, "energy_above_hull_meV_per_atom": 61, "cohesive_energy_eV_per_atom": 3.58, "band_gap_eV": 0.0, "states_at_fermi_level_per_eV_per_atom": 0.26, "unenhanced_sommerfeld_coefficient_mJ_per_K2_per_mol_of_atoms": 0.62, "density_g_per_cm3": 13.25, "volume_Å3_per_atom": 21.94, "magnetic_order": "none", "formation_energy_with_spin_orbit_eV_per_atom": -0.47, "band_gap_with_spin_orbit_eV": 0.0, "states_at_fermi_level_with_spin_orbit_per_eV_per_atom": 0.27, "dimensions_of_bonding": 3, "is_polar": false, "nearest_neighbours_Å": {"Au–Au": 2.64, "Sr–Au": 3.21}, "neighbours": {"Sr": "16 Au (8 at 3.21 and 8 at 3.54 Å)", "Au": "7 Au (1 at 2.64, 2 at 2.78 and 4 at 3.15 Å) and 4 Sr (2 at 3.21 and 2 at 3.54 Å)"}, "lowest_mixture_of_other_formulas": [{"formula": "SrAu5", "space_group": "P6/mmm", "share_of_atoms": 0.8, "formation_energy_eV_per_atom": -0.482, "structure_is_from": "the Materials Project"}, {"formula": "SrAu2", "space_group": "Imma", "share_of_atoms": 0.2, "formation_energy_eV_per_atom": -0.793, "structure_is_from": "the Materials Project"}], "energy_above_that_mixture_meV_per_atom": 61}, "structure": {"cell": {"a": 6.571, "c": 5.081}, "sites": [["Sr", "2a", 0, 0, 0], ["Au", "8j", 0.2011, 0.5, 0]], "relaxed_in": "r²SCAN", "before_relaxation": {"source": "a guess, made by putting other elements into another crystal's structure, and relaxing or resizing it with learned potentials", "space_group": "I4/mmm", "cell": {"a": 6.589, "c": 5.055}, "sites": [["Sr", "2a", 0, 0, 0], ["Au", "8j", 0.2017, 0.5, 0]]}}, "notes_on_the_results": {"notes": ["In a separate calculation of its elastic constants at 0 K, a strain lowered the structure's energy, so it came out mechanically unstable. These values are for it undistorted.", "Another structure of this formula, one from Alexandria in space group C2/m, lies 5 meV per atom below the crystal, which counts as a tie, and its volume is about 2% larger.", "The relaxed crystal is itself among the listed phases, one built by analogy with a form of YbAu₄.", "No lower state came from starting with parallel spins."]}, "run_times": {"relaxation_and_ground_state": ["The learned potential PET-MAD, first guess at the structure, which DFT may not use (5 atoms): 11 s on 4 vCPUs (AMD EPYC).", "Our DFT code, r²SCAN single point, 5 runs (5 atoms): from 7 s (7×7×7 k-mesh, light settings) to 12 s (7×7×7 k-mesh, spin-polarised, light settings) on 4 vCPUs (Intel Xeon), summing to 52 s.", "Our DFT code, r²SCAN relaxation, 2 runs (5 atoms, 5 steps): 10 s (320 k-points) and 32 s (768 k-points) on 4 vCPUs (Intel Xeon).", "Our DFT code, r²SCAN single point with band energies (5 atoms, 8×8×8 k-mesh, bands at 216 k-points): 11 s on 4 vCPUs (Intel Xeon).", "Our DFT code, r²SCAN single point with density of states (5 atoms, 6×6×6 k-mesh, 12×12×12 k-mesh for the density of states): 21 s on 4 vCPUs (Intel Xeon).", "Our DFT code, r²SCAN+SOC single point with density of states (5 atoms, 6×6×6 k-mesh, 12×12×12 k-mesh for the density of states): 17 s on 16 vCPUs (Intel Xeon).", "Together these used 14 vCPU-minutes."]}}